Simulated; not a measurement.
{"material": "amorphous SiO₂/largely crystalline HfO₂ with an oxide layer of 75% Mo and 25% V", "family": "dipole layers between amorphous silica and largely crystalline hafnia", "design": {"dopant": "V", "codopant": "Mo", "share": 75}, "added_cations_1e14_per_cm2": {"Mo": 5.44, "V": 1.81}, "method": "Learned potentials made this structure. NEP89 quenched the two films, and PET-MAD relaxed them, and then, with every mass set to 25 u, melted the middle of the stack at 5000 K, held it at 3200 K for 4.5 ps, cooled it to 1400 K in 9 ps and then to 100 K, and relaxed it. r²SCAN at 500 eV (PAW, Γ point, dipole correction) then relaxed it for up to 12 steps, towards 0.12 eV/Å. Atoms tagged 0 stayed where the potentials put them, and those tagged 2 moved as one body. The undoped stacks' and crystalline oxides' values were calculated beforehand in the DFT code, with the same PAW files. A threshold shift is the vacuum step of a blank, which is the same stack with a layer of HfO₂, less this stack's.", "check_against_measurements": "This method missed its check: for six elements, differences between mean shifts were 0.32 V off, where 0.25 was allowed and predicting no change gives 0.44. That supports a large change's direction, and not its size. The other quantities are unchecked. No measured shift was compared for Mo. No measured shift was compared for V.", "limits": "There is no silicon channel, gate metal or fixed charge, and the layer was put at the interface by hand. The potentials have no explicit long-range electrostatics. PET-MAD's energies favour large dipoles more than r²SCAN's do, so it probably exaggerates differences between layers. The slab's free faces can set its gap. The melt's height is fixed by an assumed volume for each oxide, which the added thickness mostly repeats.", "note": "This is one small glass. Its step scatters from glass to glass by 0.6 to 1.2 V, depending on the layer, so only the mean of many is a prediction. A state's shares are as the DFT code divides it among the atoms, and another division would give other shares.", "zero_of_the_shifts": "The blank only adds HfO₂ to HfO₂, which should shift nothing, yet its vacuum step lies 0.26 ± 0.05 V from that of the stack with no layer, for an unknown cause. So the zero of these shifts is unsure by about that much, and those from the blank were mostly more negative than the measured ones. This layer's mean shift is negative from the blank and positive from the stack with no layer, so the calculation doesn't show which way it moves a threshold.", "threshold_shift_of_all_cells_V": {"mean": -0.216, "standard_error": 0.086, "cells": 121, "mean_from_the_stack_with_no_layer": 0.033}, "r2SCAN": {"vacuum_step_hafnia_less_silica_eV": -1.575, "slab_gap_eV": 2.295, "highest_filled_state_shares": {"O": 0.95, "Si": 0.0, "Hf": 0.05, "Mo": 0.0, "V": 0.0}, "lowest_empty_state_shares": {"O": 0.4, "Si": 0.0, "Hf": 0.01, "Mo": 0.58, "V": 0.01}, "threshold_shift_V": -0.018, "largest_force_left_eV_per_angstrom": 0.12, "dopants": {"Mo": {"effective_coordination_number": 3.72, "oxygen_bond_angstrom": 1.779, "share_of_its_oxygens_on_Si": 0.0, "share_of_its_oxygens_on_Hf": 0.32}, "V": {"effective_coordination_number": 3.64, "oxygen_bond_angstrom": 1.702, "share_of_its_oxygens_on_Si": 0.25, "share_of_its_oxygens_on_Hf": 0.12}}, "Si_O_Si_bridges": 47, "oxygens_on_one_Si": 2, "O_O_bonds": 0}, "structure_from_the_learned_potentials": {"cell_angstrom": [10.5, 10.5, 31.0], "elements": "O O O Si O Si O Si O O O Si Si O Si O Si O O Si O O O Si Si O O O Si Si O Si O Si O Si O Si O Si O O Si O Si O O O O Si O O O O O O O O O O Si O Si O Si O O O O O Si O O O O O Hf O Hf Hf Hf Hf O O O O Hf O O Hf O O Hf O O Hf O O Hf O O O Hf O O O O Hf O Hf Hf O O O Hf O Hf O Hf O Hf O O Hf O O O O O O O O O O Hf Hf O Hf O Hf O O Hf O O Mo Mo O O V O Mo Mo O O O O O O O O O Mo O V O O Mo O O O O O O O", "tags": "0001011001011100000101101101110001101010100110110100101011000011010100011111211122112121222222122211211121212212221112121112222121121121221221121111111111111111111111111111111", "positions_angstrom": [[5.747, 2.725, 7.84], [1.735, 3.892, 5.871], [0.318, 4.396, 8.018], [6.375, 2.966, 9.285], [6.294, 5.914, 7.7], [4.947, 3.56, 11.708], [1.556, 3.788, 10.258], [0.259, 4.372, 6.39], [9.318, 0.576, 5.61], [7.817, 5.549, 12.33], [5.131, 6.697, 5.604], [9.752, 8.72, 11.444], [0.635, 4.933, 9.548], [0.826, 2.053, 12.136], [8.843, 1.992, 6.27], [10.344, 5.91, 5.987], [7.461, 5.685, 8.802], [9.013, 8.357, 6.25], [1.593, 8.544, 7.974], [6.662, 9.01, 11.248], [6.5, 4.325, 5.649], [5.678, 9.02, 9.954], [10.151, 10.065, 12.286], [5.953, 2.95, 6.251], [1.591, 7.943, 9.471], [6.21, 7.72, 12.159], [3.918, 0.04, 8.836], [9.919, 5.204, 10.664], [9.4, 5.765, 12.141], [4.26, 8.96, 9.192], [9.634, 3.344, 5.78], [9.035, 6.769, 6.452], [1.346, 0.962, 8.642], [1.902, 3.237, 11.746], [6.05, 2.568, 12.39], [6.416, 5.857, 6.071], [0.351, 8.579, 10.269], [2.049, 9.017, 6.491], [6.985, 1.708, 10.102], [10.226, 0.905, 8.673], [6.872, 6.37, 10.129], [4.352, 7.884, 7.943], [3.193, 3.701, 6.599], [1.445, 6.33, 9.42], [6.469, 6.175, 11.706], [0.735, 9.336, 5.634], [3.028, 8.383, 10.11], [5.254, 5.137, 12.086], [9.304, 1.963, 7.839], [7.054, 1.465, 11.729], [8.743, 6.346, 8.024], [9.842, 10.011, 7.946], [1.852, 4.506, 12.782], [4.4, 3.028, 5.686], [8.243, 8.868, 10.842], [3.531, 5.275, 7.08], [5.125, 3.555, 10.105], [3.478, 2.888, 11.935], [7.236, 1.981, 5.935], [2.794, 10.474, 6.599], [9.833, 9.723, 6.346], [7.792, 6.409, 5.496], [10.016, 1.117, 11.791], [8.574, 1.698, 12.299], [3.943, 6.858, 6.707], [9.823, 1.056, 10.195], [7.516, 4.09, 9.119], [9.808, 7.335, 12.297], [2.828, 7.73, 5.893], [3.059, 2.506, 7.722], [2.815, 0.906, 7.951], [6.548, 10.443, 12.015], [2.044, 0.082, 21.488], [1.737, 8.714, 14.885], [2.148, 5.355, 21.644], [8.922, 9.256, 18.052], [0.383, 5.499, 25.073], [1.472, 9.232, 17.682], [9.22, 3.954, 20.143], [0.348, 1.291, 21.333], [2.134, 8.163, 23.969], [7.382, 5.5, 25.073], [0.37, 2.643, 19.896], [3.91, 5.077, 19.873], [7.384, 6.752, 23.49], [9.031, 0.104, 21.406], [9.132, 8.163, 23.972], [5.662, 2.645, 21.836], [7.381, 4.028, 23.686], [5.629, 2.912, 23.976], [0.382, 9.278, 23.686], [9.131, 4.352, 25.501], [7.384, 0.247, 25.079], [7.38, 1.501, 23.498], [3.556, 4.294, 15.69], [0.382, 0.246, 25.08], [5.637, 9.6, 25.501], [2.132, 4.35, 25.503], [2.155, 3.907, 20.125], [2.116, 2.605, 21.807], [7.385, 9.281, 23.682], [5.593, 7.884, 21.762], [7.361, 6.513, 21.35], [9.01, 1.385, 17.859], [5.627, 1.544, 25.452], [9.924, 4.956, 13.46], [2.13, 6.792, 25.441], [0.418, 6.469, 21.383], [5.632, 6.795, 25.443], [3.881, 5.499, 25.072], [7.317, 1.248, 21.444], [3.879, 4.026, 23.683], [9.13, 9.598, 25.504], [9.134, 1.542, 25.452], [2.136, 9.134, 20.048], [9.159, 7.872, 21.849], [5.478, 9.094, 20.04], [2.13, 1.54, 25.454], [5.582, 3.928, 20.195], [5.63, 4.354, 25.498], [3.846, 1.202, 21.334], [6.958, 0.204, 19.456], [7.425, 8.04, 19.956], [2.13, 2.909, 23.978], [0.382, 6.751, 23.488], [3.882, 6.752, 23.488], [2.135, 9.597, 25.499], [9.103, 5.385, 21.58], [9.135, 6.793, 25.445], [5.632, 0.068, 21.552], [2.142, 7.913, 21.785], [0.382, 1.499, 23.496], [5.652, 5.356, 21.656], [7.306, 5.124, 19.75], [9.13, 2.912, 23.977], [3.87, 6.488, 21.364], [3.879, 1.5, 23.496], [5.635, 8.163, 23.969], [0.42, 5.112, 19.846], [3.884, 0.247, 25.079], [3.887, 9.279, 23.685], [0.323, 10.426, 19.602], [9.236, 9.032, 20.149], [0.382, 4.026, 23.686], [8.923, 4.086, 18.0], [4.138, 5.827, 16.413], [7.416, 4.735, 17.317], [6.548, 0.657, 16.819], [10.218, 7.485, 16.347], [0.965, 4.714, 14.259], [2.807, 6.829, 17.183], [0.146, 0.197, 17.47], [1.374, 7.843, 16.277], [6.354, 3.14, 17.891], [3.834, 10.326, 19.751], [4.806, 6.711, 15.156], [1.121, 3.323, 15.22], [3.939, 2.595, 19.934], [2.293, 3.822, 18.026], [0.389, 7.88, 19.909], [7.514, 4.394, 15.681], [9.155, 2.641, 21.85], [7.5, 8.364, 17.231], [7.437, 8.746, 15.61], [2.469, 2.98, 16.588], [3.6, 1.874, 16.638], [5.896, 8.678, 17.928], [7.252, 1.467, 18.116], [1.168, 1.568, 17.256], [7.831, 6.576, 17.34], [10.16, 10.334, 15.906], [7.461, 2.594, 19.966], [5.488, 5.448, 17.547], [1.488, 6.057, 15.067], [3.817, 7.846, 19.836]]}, "structure_after_r2SCAN": {"cell_angstrom": [10.5, 10.5, 31.0], "elements": "O O O Si O Si O Si O O O Si Si O Si O Si O O Si O O O Si Si O O O Si Si O Si O Si O Si O Si O Si O O Si O Si O O O O Si O O O O O O O O O O Si O Si O Si O O O O O Si O O O O O Hf O Hf Hf Hf Hf O O O O Hf O O Hf O O Hf O O Hf O O Hf O O O Hf O O O O Hf O Hf Hf O O O Hf O Hf O Hf O Hf O O Hf O O O O O O O O O O Hf Hf O Hf O Hf O O Hf O O Mo Mo O O V O Mo Mo O O O O O O O O O Mo O V O O Mo O O O O O O O", "tags": "0001011001011100000101101101110001101010100110110100101011000011010100011111211122112121222222122211211121212212221112121112222121121121221221121111111111111111111111111111111", "positions_angstrom": [[5.747, 2.725, 7.84], [1.735, 3.892, 5.871], [0.318, 4.396, 8.018], [6.366, 2.976, 9.285], [6.294, 5.914, 7.7], [4.932, 3.592, 11.701], [1.532, 3.805, 10.252], [0.259, 4.372, 6.39], [9.318, 0.576, 5.61], [7.788, 5.575, 12.308], [5.131, 6.697, 5.604], [9.744, 8.763, 11.428], [0.619, 4.951, 9.538], [0.803, 2.099, 12.143], [8.843, 1.992, 6.27], [10.344, 5.91, 5.987], [7.461, 5.685, 8.802], [9.013, 8.357, 6.25], [1.593, 8.544, 7.974], [6.656, 9.042, 11.239], [6.5, 4.325, 5.649], [5.677, 9.036, 9.947], [10.14, 10.096, 12.289], [5.953, 2.95, 6.251], [1.588, 7.959, 9.475], [6.208, 7.75, 12.149], [3.918, 0.04, 8.836], [9.887, 5.223, 10.637], [9.361, 5.811, 12.092], [4.258, 8.962, 9.188], [9.634, 3.344, 5.78], [9.035, 6.769, 6.452], [1.346, 0.962, 8.642], [1.882, 3.275, 11.741], [6.034, 2.598, 12.382], [6.416, 5.857, 6.071], [0.354, 8.619, 10.265], [2.049, 9.017, 6.491], [6.969, 1.718, 10.105], [10.226, 0.905, 8.673], [6.864, 6.385, 10.116], [4.352, 7.884, 7.943], [3.193, 3.701, 6.599], [1.428, 6.348, 9.43], [6.443, 6.207, 11.688], [0.735, 9.336, 5.634], [3.03, 8.383, 10.11], [5.229, 5.172, 12.069], [9.304, 1.963, 7.839], [7.038, 1.489, 11.731], [8.743, 6.346, 8.024], [9.842, 10.011, 7.946], [1.828, 4.577, 12.745], [4.4, 3.028, 5.686], [8.236, 8.912, 10.827], [3.531, 5.275, 7.08], [5.116, 3.57, 10.101], [3.457, 2.934, 11.938], [7.236, 1.981, 5.935], [2.794, 10.474, 6.599], [9.833, 9.723, 6.346], [7.792, 6.409, 5.496], [10.002, 1.146, 11.791], [8.56, 1.728, 12.292], [3.943, 6.858, 6.707], [9.828, 1.068, 10.195], [7.516, 4.09, 9.119], [9.786, 7.368, 12.264], [2.828, 7.73, 5.893], [3.059, 2.506, 7.722], [2.815, 0.906, 7.951], [6.535, 10.468, 12.018], [1.726, 0.236, 21.408], [1.451, 8.954, 14.752], [1.839, 5.518, 21.558], [8.635, 9.461, 17.943], [0.067, 5.644, 24.975], [1.112, 9.419, 17.538], [8.911, 4.116, 20.057], [0.031, 1.452, 21.239], [1.818, 8.309, 23.87], [7.066, 5.645, 24.975], [0.067, 2.812, 19.812], [3.604, 5.256, 19.777], [7.067, 6.898, 23.392], [8.687, 0.275, 21.254], [8.816, 8.308, 23.873], [5.345, 2.796, 21.736], [7.064, 4.174, 23.588], [5.313, 3.058, 23.877], [0.065, 9.424, 23.588], [8.814, 4.497, 25.402], [7.067, 0.393, 24.981], [7.064, 1.647, 23.4], [3.337, 4.439, 15.659], [0.066, 0.392, 24.982], [5.32, 9.746, 25.403], [1.816, 4.495, 25.405], [1.844, 4.078, 20.061], [1.804, 2.753, 21.715], [7.069, 9.426, 23.584], [5.283, 8.041, 21.647], [7.039, 6.695, 21.238], [8.752, 1.595, 17.887], [5.311, 1.69, 25.354], [9.889, 5.01, 13.418], [1.814, 6.938, 25.343], [0.102, 6.631, 21.286], [5.316, 6.94, 25.345], [3.565, 5.645, 24.973], [6.987, 1.426, 21.347], [3.562, 4.172, 23.585], [8.814, 9.744, 25.406], [8.817, 1.688, 25.354], [1.825, 9.3, 19.967], [8.848, 8.036, 21.734], [5.152, 9.271, 19.92], [1.813, 1.685, 25.356], [5.267, 4.103, 20.104], [5.313, 4.499, 25.399], [3.528, 1.362, 21.242], [6.543, 0.464, 19.29], [7.108, 8.254, 19.839], [1.814, 3.055, 23.88], [0.066, 6.897, 23.39], [3.566, 6.898, 23.39], [1.818, 9.743, 25.401], [8.772, 5.549, 21.475], [8.818, 6.938, 25.347], [5.324, 0.219, 21.44], [1.828, 8.068, 21.684], [0.066, 1.645, 23.398], [5.348, 5.512, 21.566], [6.971, 5.338, 19.626], [8.814, 3.057, 23.879], [3.563, 6.655, 21.269], [3.563, 1.646, 23.398], [5.319, 8.309, 23.871], [0.106, 5.279, 19.76], [3.568, 0.392, 24.981], [3.57, 9.425, 23.587], [0.031, 10.591, 19.509], [8.943, 9.192, 20.04], [0.066, 4.172, 23.588], [8.596, 4.279, 17.897], [3.847, 6.042, 16.292], [7.095, 4.976, 17.26], [6.418, 0.906, 16.625], [9.954, 7.639, 16.126], [0.925, 4.846, 14.198], [2.564, 7.104, 17.07], [-0.164, 0.412, 17.38], [1.1, 8.041, 16.115], [6.031, 3.363, 17.824], [3.505, 10.502, 19.655], [4.519, 6.883, 15.007], [0.973, 3.465, 15.167], [3.626, 2.768, 19.854], [2.006, 4.028, 17.972], [0.087, 8.041, 19.802], [7.151, 4.645, 15.621], [8.852, 2.798, 21.755], [7.199, 8.587, 17.13], [7.16, 8.913, 15.497], [2.249, 3.123, 16.588], [3.397, 2.04, 16.725], [5.58, 8.905, 17.787], [6.965, 1.702, 18.001], [0.921, 1.744, 17.176], [7.561, 6.808, 17.279], [9.807, 10.609, 15.818], [7.166, 2.803, 19.891], [5.187, 5.729, 17.453], [1.392, 6.254, 14.961], [3.508, 8.021, 19.739]]}, "run_times": ["melt and quench of 2 cells with the learned potential PET-MAD, 64 runs (175 atoms): 3,344 to 6,126 s each on 4 vCPUs (AMD EPYC, Intel Xeon).", "r²SCAN relaxation, 128 runs (175 atoms): 108 to 1,922 s each on 16 vCPUs (AMD EPYC, Intel Xeon).", "HSE06 single point, 3 runs (175 atoms): 608 to 1,364 s each on 16 vCPUs (AMD EPYC, Intel Xeon)."]}